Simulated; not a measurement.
{"formula": "Zn2GeAs4", "space_group": "Pnma", "property": "surface energy and band edges", "of": {"face": "(1 0 1)", "termination": "Zn2As, with As at 0.40 Å beneath it as cut"}, "method": {"name": "r²SCAN on a slab, with HSE06 for the band edges that are marked so", "program": "dft", "known_error": "In our tests on ten faces, ionisation energies were on average 0.4 eV off in HSE06 and 0.8 in r²SCAN, and up to 1.1 and 1.7 too low (MgO), and seven faces' affinities 0.3 and 0.4 eV off on average, and up to 0.9 and 1.2; the surface energy is untested."}, "notes": ["The cut breaks 11.8 Zn–As (2.50 to 2.55 Å) bonds per nm², for the two new faces together.", "The slab is bare and stoichiometric. A learned potential (PET-OMat) chose its cut and starting positions, from which r²SCAN relaxed it, with its middle held. A reconstruction may have been missed."], "caution": "Some of these results are doubtful; see the notes after them.", "values": {"surface_energy_J_per_m2": 0.55, "ionisation_energy_eV": 4.61, "electron_affinity_eV": 3.97, "ionisation_energy_hse06_eV": 4.75, "electron_affinity_hse06_eV": 3.79, "gap_at_face_eV": 0.64, "tensile_surface_stress_averaged_over_directions_N_per_m": -0.1, "outer_atoms_move_out_from_slab_middle_A": {"As": 0.09, "Zn": -0.93}}, "structure": {"cell": {"a": 6.918, "b": 7.42, "c": 11.838}, "sites": [["Zn", "8d", 0.0913, 0.012, 0.1257], ["Ge", "4c", 0.4172, 0.25, 0.9149], ["As", "4c", 0.0761, 0.25, 0.9711], ["As", "4c", 0.1104, 0.25, 0.4124], ["As", "8d", 0.0613, 0.5079, 0.6844]], "relaxed_in": "r²SCAN", "starting_structure": "a guess, made by putting other elements into another crystal's structure, and relaxing or resizing it with learned potentials", "slab": {"atoms": 84, "thickness_A": 17.9, "surface_cell": {"a": 7.42, "b": 13.71, "gamma": 90.0}}}, "ground_state": {"method": "r²SCAN", "program": "dft", "energy_above_hull_meV_per_atom": 59, "magnetic_order": "none"}, "notes_on_the_results": {"notes": ["Relaxing moves Zn atoms by up to 1.1 Å, so the values are of a face that has rearranged, and may no longer end as it was cut.", "The remaining notes are on the crystal's structure and ground state.", "At its size, the gap in r²SCAN is typically 20 to 40% too narrow, by our tests, and can be under half the real one."]}, "run_times": {"this_property": ["The learned potential PET-OMat, first guess at the structure, which DFT may not use (28 atoms): 9 s on 4 vCPUs (AMD EPYC).", "The learned potential PET-OMat, screening and relaxations of candidate slabs, 4 runs: from 2.0 min (at most 128 atoms, 1 face) to 11 min (at most 128 atoms, 12 faces) on 16 vCPUs (AMD EPYC), summing to 24 min.", "r²SCAN relaxation in a fixed cell, 6 runs (cell with vacuum): from 27 s (28 atoms, 12 k-points, 6 steps) to 2.0 min (84 atoms, 6 k-points, 8 steps) on 16 vCPUs (Intel Xeon), summing to 7.2 min.", "r²SCAN single point, 2 runs (28 atoms, cell with vacuum): 54 s (9 k-points) and 98 s (20 k-points) on 4 vCPUs (Intel Xeon).", "r²SCAN single point, 10 runs: from 12 s (28 atoms, 60 k-points) to 2.0 min (84 atoms, 12 k-points, cell with vacuum) on 16 vCPUs, summing to 8.7 min.", "r²SCAN single point with band energies, 4 runs: from 12 s (28 atoms, 54 k-points, bands at 1 k-point) to 4.5 min (84 atoms, 12 k-points, bands at 14 k-points, cell with vacuum) on 16 vCPUs (Intel Xeon), summing to 11 min.", "r²SCAN single point with band energies (28 atoms, 24 k-points, bands at 1 k-point): 27 s on 4 vCPUs (Intel Xeon).", "HSE06 single point with band energies (28 atoms, 24 k-points, bands at 5 k-points): 61 s on 32 vCPUs (Intel Xeon).", "HSE06 single point, 3 runs (cell with vacuum): from 2.1 min (28 atoms, 9 k-points) to 9.4 min (56 atoms, 6 k-points) on 16 vCPUs (Intel Xeon), summing to 19 min.", "Together these used 19 vCPU-hours.", "These runs were for 3 cuts of its faces together."]}}